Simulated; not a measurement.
{"formula": "Cs2AgGaCl6", "space_group": "Fm-3m", "property": "band gap", "method": {"name": "HSE06, without phonons or spin–orbit coupling, but for the values that name the coupling", "program": "dft", "known_error": "In our tests on 80 compounds of Cu or Ag, HSE06 missed the measured gap by 0.35 eV on average, and was usually too narrow."}, "structure": {"cell": {"a": 10.184}, "sites": [["Cs", "8c", 0.25, 0.25, 0.25], ["Ag", "4a", 0, 0, 0], ["Ga", "4b", 0.5, 0.5, 0.5], ["Cl", "24e", 0.2656, 0, 0]], "relaxed_in": "r²SCAN+rVV10", "starting_structure": "a calculated one from the Open Quantum Materials Database"}, "values": {"band_gap_eV": 2.3, "gap_type": "direct", "valence_top_at": "Γ", "conduction_bottom_at": "Γ", "least_direct_gap_eV": 2.3, "band_gap_with_spin_orbit_eV": 2.28}, "ground_state": {"method": "r²SCAN+rVV10", "program": "dft", "energy_above_hull_meV_per_atom": 11, "band_gap_eV": 1.44, "magnetic_order": "none"}, "notes_on_the_results": {"notes": ["The gap with spin–orbit coupling is HSE06's, less the 0.02 eV that the coupling takes from the gap in r²SCAN on this structure."]}, "run_times": {"this_property": ["HSE06 single point (10 atoms, 4×4×4 k-mesh): 6 s on 16 vCPUs (AMD EPYC).", "r²SCAN single point, 2 runs (10 atoms): 10 s (4×4×4 k-mesh) and 12 s (5×5×5 k-mesh) on 4 vCPUs (Intel Xeon).", "r²SCAN single point with band energies, 2 runs (10 atoms, 4×4×4 k-mesh): 6 s (bands at 2 k-points) and 9 s (bands at 20 k-points) on 4 vCPUs (Intel Xeon).", "r²SCAN+SOC single point with band energies (10 atoms, 4×4×4 k-mesh, with a search for the band edges over many further k-points): 4 s on 16 vCPUs (AMD EPYC).", "Together these used 5.1 vCPU-minutes.", "Of these, the runs added for a study of the band edges with spin–orbit coupling (methods run: r²SCAN, r²SCAN+SOC) used 3.5 vCPU-minutes.", "A calculation may also rest on runs that weren't added for it."]}}